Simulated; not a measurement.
{"formula": "K3Na2SnP3", "space_group": "Cmce", "property": "point defect", "of": {"defect": "interstitial P"}, "method": {"name": "HSE06 supercell at one k-point, with the atoms held where r²SCAN+rVV10 left them after a search in PBEsol, and corrected for its size", "program": "VASP 6.6.1, with our DFT code for the band gap and the permittivities, and pydefect 0.10.1 for the correction", "known_error": "This sort of defect wasn't checked systematically, but donors' levels deeper than 0.1 eV were 0.3 eV from measured ones on average, and anion vacancies' 0.5 eV; it binds localised holes less deeply than our study in r²SCAN, by up to 2 eV in the widest gaps."}, "notes": ["Charges from +3 to −3 were calculated, in a supercell of 72 atoms whose images lie 10.5 Å apart. There, at one mean-value k-point, away from Γ, VASP relaxed 22 defect structures with PBEsol, and then, with r²SCAN+rVV10, the best at each charge that the defect held. A relaxation stops, often at its first step in the second functional, once it is predicted to gain under 4 meV more in the first or 8 meV in the second, and that gain is counted. One that runs out of steps may have up to 50 meV left. The size correction (after Kumagai and Oba) uses a static permittivity of 8.6 to 13.2 by axis.", "VASP then ran HSE06 on six of the defect's structures and on the perfect cell, with the atoms held. Those are the states that were stable in r²SCAN or might become so, and the hybrid hasn't tested any other charge. The valence-band top is the perfect cell's highest level, moved by r²SCAN's step from its k-point to the true top, and the gap of 1.8 eV is HSE06's by our DFT code. These values leave out spin–orbit coupling, which hardly changes the ground state's gap.", "Each charge's spin was chosen at a k-point that splits degenerate levels, and in PBEsol unless another came close there, so a higher one may be the true one. Only its likeliest places were calculated, so a lower one may have been missed. Only the nearest neighbours are listed, so longer bonds may be left out.", "The remaining notes are on the crystal's structure and ground state.", "The gap in r²SCAN+rVV10 is typically 20 to 30% too narrow, by our tests."], "caution": "Some of these results are doubtful; see the notes after them.", "structure": {"cell": {"a": 19.827, "b": 6.617, "c": 14.904}, "sites": [["K", "8f", 0, 0.2359, 0.1802], ["K", "16g", 0.1673, 0.228, 0.8239], ["Na", "8d", 0.0808, 0, 0], ["Na", "8d", 0.2446, 0, 0], ["Sn", "8d", 0.4114, 0, 0], ["P", "8f", 0, 0.2043, 0.407], ["P", "16g", 0.1583, 0.2205, 0.604]], "relaxed_in": "r²SCAN+rVV10", "starting_structure": "a calculated one from the Materials Project"}, "values": {"host_band_gap_eV": 1.82, "stable_charges": [2, 1, 0, -1], "transition_levels": [{"charges": "+2/+1", "above_valence_band_eV": 0.2, "below_conduction_band_eV": 1.62}, {"charges": "+1/0", "above_valence_band_eV": 0.66, "below_conduction_band_eV": 1.17}, {"charges": "0/-1", "above_valence_band_eV": 1.44, "below_conduction_band_eV": 0.38}]}, "ground_state": {"method": "r²SCAN+rVV10", "program": "our DFT code", "energy_above_hull_meV_per_atom": 0, "magnetic_order": "none"}, "notes_on_the_results": {"notes": ["As the Fermi level rises through the gap, the defect's charge goes from +2 to +1, then 0, then −1. (+2/+1) lies 0.20 eV above the valence-band top and 1.62 eV below the conduction-band bottom. (+1/0) lies 0.66 eV above the valence-band top and 1.17 eV below the conduction-band bottom. (0/−1) lies 1.44 eV above the valence-band top and 0.38 eV below the conduction-band bottom.", "Counting from the valence-band top, the study from r²SCAN+rVV10's energies, in the same gap, has (+2/+1) at 0.15 eV; (+1/0) unsettled at 0.51 eV; (0/−1) at 1.50 eV. That study's energy at a charge of 0 isn't plain r²SCAN's, whose self-interaction tends to spread a carrier. The trapped hole's energy is taken from its orbital, as calculated in the same structure without that carrier.", "At a charge of −1, it has 1 P at 2.14 Å, and 2 K atoms have moved 0.7 to 0.8 Å off their sites. At a charge of 0, with one unpaired electron and 73% of the atoms' spin on two P, it has 1 P at 2.06 Å, and one K atom has moved 0.7 Å away from it. At a charge of +1, it has 2 P at 2.23 to 2.29 Å, and one K atom has moved 1.2 Å away from it. At a charge of +2, with one unpaired electron and 63% of the atoms' spin on two P, it has 2 P at 2.18 Å, and one K atom has moved 0.8 Å away from it.", "With self-interaction taken out, the study in r²SCAN traps a hole 1.50 eV from the valence-band top, at a charge of 0. Methods can differ by half an eV or more on such a carrier, even on one structure.", "That near the valence-band top, and at so high a charge, (+2/+1) may not lie in the gap at all, given the error of the correction for the cell's size."]}, "run_times": {"this_property": ["Our DFT code, r²SCAN single point (36 atoms, 12 k-points): 25 s on 4 vCPUs (AMD EPYC).", "Our DFT code, r²SCAN single point (36 atoms, 48 k-points): 17 s on 16 vCPUs (AMD EPYC).", "Our DFT code, r²SCAN single point with band energies, 3 runs (36 atoms): from 10 s (24 k-points, bands at 4 k-points) to 27 s (12 k-points, bands at 59 k-points) on 16 vCPUs (AMD EPYC), summing to 57 s.", "Our DFT code, HSE06 single point with band energies (36 atoms, 6 k-points, bands at 2 k-points): 2.8 min on 32 vCPUs (Intel Xeon).", "Our DFT code, r²SCAN DFPT Γ-point phonons, permittivity and Born charges with their ground state (36 atoms, 16 k-points, further k-points of its own for the field's response): 3.0 min on 16 vCPUs (AMD EPYC).", "pydefect, finite-size charge corrections, 33 runs: 2 to 3 s each on 4 vCPUs, summing to 67 s.", "Its runs, timed or not, include those on the perfect crystal, and the semilocal search for the defect's structures."]}}